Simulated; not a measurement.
{"series": "The ions of HfOClₙ, in the gas", "what_changes": "the number of Cl ligands, n", "about": "These values are gathered from the members' own records, and the series may have further members that aren't given here. A pair of members is compared in the methods that have both. The methods disagree on it if two put it in opposite orders, each by more than any stated margin, and it's otherwise too close to tell if one is within that margin. Signs are counted likewise. A percentage is null where the mean size is within the margin. Agreement between methods doesn't show that they're right.", "quantities": [{"quantity": "the vertical ionisation energy, in eV", "methods_and_checks": ["Single points in PySCF, in a triple-zeta basis with diffuse functions (quadruple zeta for CCSD(T)), on ωB97X-D3(BJ) structures, with a shared spin–orbit shift and, unless the value is vertical, zero-point energy. A member may never have been made. The check that follows covers only the members that are marked as within it. On 24 measured vertical ionisation energies of transition metals' compounds (d⁰ and d¹⁰ halides and oxides, metallocenes and two carbonyls), ωB97M-V is off by a mean of 0.22 eV (2.3%), which passes the limit of 5% that was set beforehand, as do its trends."], "members": [{"member": "HfO", "ωB97M-V": 8.03, "PBE0-D3(BJ)": 7.78, "r²SCAN-D4": 7.63, "B2GP-PLYP-D3(BJ)": 7.77, "CCSD(T)": 7.86}, {"member": "HfOCl", "ωB97M-V": 7.77, "PBE0-D3(BJ)": 7.85, "r²SCAN-D4": 7.85, "B2GP-PLYP-D3(BJ)": 7.74, "CCSD(T)": 7.7}, {"member": "HfOCl2", "ωB97M-V": 11.06, "PBE0-D3(BJ)": 10.79, "r²SCAN-D4": 10.61, "B2GP-PLYP-D3(BJ)": 11.31, "CCSD(T)": 11.28}], "agreement": {"margin": 0.05, "all methods": {"on_each_member's_sign": {"agree": 3, "disagree": 0}, "on_each_pair's_order": {"agree": 2, "disagree": 1}}, "PBE0-D3(BJ) against ωB97M-V": {"on_each_member's_sign": {"agree": 3, "disagree": 0}, "on_each_pair's_order": {"agree": 2, "disagree": 1}, "mean_difference": -0.147, "mean_absolute_difference_as_percent_of_the_mean_size": 2.2, "mean_absolute_difference_in_changes_between_members_as_percent_of_their_mean_size": 10.6}, "r²SCAN-D4 against ωB97M-V": {"on_each_member's_sign": {"agree": 3, "disagree": 0}, "on_each_pair's_order": {"agree": 2, "disagree": 1}, "mean_difference": -0.257, "mean_absolute_difference_as_percent_of_the_mean_size": 3.5, "mean_absolute_difference_in_changes_between_members_as_percent_of_their_mean_size": 16.1}, "B2GP-PLYP-D3(BJ) against ωB97M-V": {"on_each_member's_sign": {"agree": 3, "disagree": 0}, "on_each_pair's_order": {"agree": 2, "disagree": 0, "too_close_to_tell": 1}, "mean_difference": -0.0133, "mean_absolute_difference_as_percent_of_the_mean_size": 2.0, "mean_absolute_difference_in_changes_between_members_as_percent_of_their_mean_size": 15.5}, "CCSD(T) against ωB97M-V": {"on_each_member's_sign": {"agree": 3, "disagree": 0}, "on_each_pair's_order": {"agree": 3, "disagree": 0}, "mean_difference": -0.00667, "mean_absolute_difference_as_percent_of_the_mean_size": 1.7, "mean_absolute_difference_in_changes_between_members_as_percent_of_their_mean_size": 11.9}}}, {"quantity": "the adiabatic ionisation energy, in eV", "methods_and_checks": ["Single points in PySCF, in a triple-zeta basis with diffuse functions (quadruple zeta for CCSD(T)), on ωB97X-D3(BJ) structures, with a shared spin–orbit shift and, unless the value is vertical, zero-point energy. A member may never have been made. Each ion has the lowest form that any start reached. Other isomers weren't searched for, and may lie lower. The check that follows covers only the members that are marked as within it. On 23 measured adiabatic ionisation energies of transition metals' compounds (small oxides, carbonyls, Cp compounds and three monofluorides), ωB97M-V is off by a mean of 0.22 eV (2.9%), which passes the limit of 5% that was set beforehand, as do its trends."], "members": [{"member": "HfO", "note": "It's within the check.", "ωB97M-V": 7.98, "PBE0-D3(BJ)": 7.73, "r²SCAN-D4": 7.59, "B2GP-PLYP-D3(BJ)": 7.77, "CCSD(T)": 7.86}, {"member": "HfOCl", "ωB97M-V": 7.64, "PBE0-D3(BJ)": 7.71, "r²SCAN-D4": 7.71, "B2GP-PLYP-D3(BJ)": 7.66, "CCSD(T)": 7.63}, {"member": "HfOCl2", "ωB97M-V": 10.28, "PBE0-D3(BJ)": 10.14, "r²SCAN-D4": 10.11, "B2GP-PLYP-D3(BJ)": 10.46, "CCSD(T)": 10.46}], "agreement": {"margin": 0.05, "all methods": {"on_each_member's_sign": {"agree": 3, "disagree": 0}, "on_each_pair's_order": {"agree": 2, "disagree": 1}}, "PBE0-D3(BJ) against ωB97M-V": {"on_each_member's_sign": {"agree": 3, "disagree": 0}, "on_each_pair's_order": {"agree": 2, "disagree": 0, "too_close_to_tell": 1}, "mean_difference": -0.107, "mean_absolute_difference_as_percent_of_the_mean_size": 1.8, "mean_absolute_difference_in_changes_between_members_as_percent_of_their_mean_size": 12.1}, "r²SCAN-D4 against ωB97M-V": {"on_each_member's_sign": {"agree": 3, "disagree": 0}, "on_each_pair's_order": {"agree": 2, "disagree": 1}, "mean_difference": -0.163, "mean_absolute_difference_as_percent_of_the_mean_size": 2.4, "mean_absolute_difference_in_changes_between_members_as_percent_of_their_mean_size": 17.4}, "B2GP-PLYP-D3(BJ) against ωB97M-V": {"on_each_member's_sign": {"agree": 3, "disagree": 0}, "on_each_pair's_order": {"agree": 3, "disagree": 0}, "mean_difference": -0.00333, "mean_absolute_difference_as_percent_of_the_mean_size": 1.6, "mean_absolute_difference_in_changes_between_members_as_percent_of_their_mean_size": 14.8}, "CCSD(T) against ωB97M-V": {"on_each_member's_sign": {"agree": 3, "disagree": 0}, "on_each_pair's_order": {"agree": 3, "disagree": 0}, "mean_difference": 0.0167, "mean_absolute_difference_as_percent_of_the_mean_size": 1.2, "mean_absolute_difference_in_changes_between_members_as_percent_of_their_mean_size": 11.4}}}, {"quantity": "the adiabatic electron affinity, in eV", "methods_and_checks": ["Single points in PySCF, in a triple-zeta basis with diffuse functions (quadruple zeta for CCSD(T)), on ωB97X-D3(BJ) structures, with a shared spin–orbit shift and, unless the value is vertical, zero-point energy. A member may never have been made. Each ion has the lowest form that any start reached. Other isomers weren't searched for, and may lie lower. The check that follows covers only the members that are marked as within it. On 36 measured adiabatic electron affinities of transition metals' compounds (mostly oxides and carbonyls, with only two halides), ωB97M-V is off by a mean of 0.20 eV (9.8%), which passes the limit of 12% that was set beforehand, as do its trends."], "members": [{"member": "HfO", "note": "It's within the check. The spin–orbit shift, which is only rough for a transition metal's ions, is 0.19 eV for this value.", "ωB97M-V": 0.52, "PBE0-D3(BJ)": 0.7, "r²SCAN-D4": 0.99, "B2GP-PLYP-D3(BJ)": 0.46, "CCSD(T)": 0.58}, {"member": "HfOCl", "ωB97M-V": 2.0, "PBE0-D3(BJ)": 1.79, "r²SCAN-D4": 1.64, "B2GP-PLYP-D3(BJ)": 1.9, "CCSD(T)": 2.13}, {"member": "HfOCl2", "ωB97M-V": 2.08, "PBE0-D3(BJ)": 2.16, "r²SCAN-D4": 2.21, "B2GP-PLYP-D3(BJ)": 2.13, "CCSD(T)": 2.17}], "agreement": {"margin": 0.05, "all methods": {"on_each_member's_sign": {"agree": 3, "disagree": 0}, "on_each_pair's_order": {"agree": 2, "disagree": 0, "too_close_to_tell": 1}}, "PBE0-D3(BJ) against ωB97M-V": {"on_each_member's_sign": {"agree": 3, "disagree": 0}, "on_each_pair's_order": {"agree": 3, "disagree": 0}, "mean_difference": 0.0167, "mean_absolute_difference_as_percent_of_the_mean_size": 10.2, "mean_absolute_difference_in_changes_between_members_as_percent_of_their_mean_size": 25.0}, "r²SCAN-D4 against ωB97M-V": {"on_each_member's_sign": {"agree": 3, "disagree": 0}, "on_each_pair's_order": {"agree": 3, "disagree": 0}, "mean_difference": 0.08, "mean_absolute_difference_as_percent_of_the_mean_size": 20.9, "mean_absolute_difference_in_changes_between_members_as_percent_of_their_mean_size": 53.2}, "B2GP-PLYP-D3(BJ) against ωB97M-V": {"on_each_member's_sign": {"agree": 3, "disagree": 0}, "on_each_pair's_order": {"agree": 3, "disagree": 0}, "mean_difference": -0.0367, "mean_absolute_difference_as_percent_of_the_mean_size": 4.6, "mean_absolute_difference_in_changes_between_members_as_percent_of_their_mean_size": 9.6}, "CCSD(T) against ωB97M-V": {"on_each_member's_sign": {"agree": 3, "disagree": 0}, "on_each_pair's_order": {"agree": 2, "disagree": 0, "too_close_to_tell": 1}, "mean_difference": 0.0933, "mean_absolute_difference_as_percent_of_the_mean_size": 6.1, "mean_absolute_difference_in_changes_between_members_as_percent_of_their_mean_size": 4.5}}}, {"quantity": "the peak of the total cross section for ionisation by electrons, in Å²", "methods_and_checks": ["The binary-encounter-Bethe (BEB) model, on PySCF's Hartree–Fock orbitals with its threshold moved to DFT's ionisation energy, or on G₀W₀'s levels from ωB97X-D3(BJ). Both have core potentials beyond Ne. On 1 measured peak cross section of a transition metal's compound, BEB on Hartree–Fock's levels is off by 0.30 Å² (2.0%), but that is too few to judge."], "members": [{"member": "HfO", "BEB on Hartree–Fock's levels": 6.5, "BEB on G₀W₀'s levels": 7.23}, {"member": "HfOCl", "BEB on Hartree–Fock's levels": 8.87, "BEB on G₀W₀'s levels": 10.1}, {"member": "HfOCl2", "BEB on Hartree–Fock's levels": 11.1, "BEB on G₀W₀'s levels": 12.6}], "agreement": {"BEB on G₀W₀'s levels against BEB on Hartree–Fock's levels": {"on_each_member's_sign": {"agree": 3, "disagree": 0}, "on_each_pair's_order": {"agree": 3, "disagree": 0}, "mean_difference": 1.15, "mean_absolute_difference_as_percent_of_the_mean_size": 13.1, "mean_absolute_difference_in_changes_between_members_as_percent_of_their_mean_size": 16.7}}}, {"quantity": "the mean static electronic polarisability, in Å³", "methods_and_checks": ["ωB97M-V without its VV10 term, in PySCF, with all electrons in x2c-TZVPPall and diffuse functions. The polarisability is the electronic part alone, from the dipole in small static fields. The check that follows covers only the members that are marked as within it. On 16 measured polarisabilities (of hydrides, halides, three metallocenes and OsO4), ωB97M-V is off by a mean of 0.31 Å³ (3.6%), which passes the limit of 6% that was set beforehand, as do its trends."], "members": [{"member": "HfO", "ωB97M-V": 12.0}, {"member": "HfOCl", "ωB97M-V": 12.4}, {"member": "HfOCl2", "ωB97M-V": 9.88}]}]}